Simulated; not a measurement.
{"formula": "Zn3GaAl", "space_group": "P6_3mc", "property": "relaxed structure and formation energy", "method": {"name": "r²SCAN", "program": "dft", "known_error": "On alloys and other crystals with few anions or none in our tests, it missed measured formation enthalpies by 0.05 eV per atom and volumes by 1.5% on average. Its competing phases and elements may have used any of our builds. Put on one zero, their energies agreed within 0.13 meV per atom in nine of ten, but about one magnetic run in fifty ended in another state."}, "notes": ["A learned potential took the relaxation's first steps, and DFT finished it. No distortion of lower symmetry was looked for, except any that an order of spins or orbitals brings, so the crystal may be unstable against one.", "The hull is built from a list of measured and predicted phases of these elements, in the same method. Most of those were relaxed by a learned potential and then loosely by DFT, which in a few left the potential's cell as it was.", "The states at the Fermi level are averaged over about 0.1 eV.", "A label such as Zn1 counts that element's sites, in the structure's order.", "The formation energy is relative to hcp Zn, α-Ga and fcc Al.", "Our list of phases has no other structure of this formula, so none was compared."], "structure": {"cell": {"a": 2.822, "c": 22.203}, "sites": [["Zn", "2a", 0, 0, 0], ["Zn", "2b", "1/3", "2/3", 0.0961], ["Zn", "2b", "1/3", "2/3", 0.8007], ["Ga", "2a", 0, 0, 0.1981], ["Al", "2b", "1/3", "2/3", 0.4]], "relaxed_in": "r²SCAN", "before_relaxation": {"source": "a calculated one from the Alexandria database", "space_group": "P6_3mc", "cell": {"a": 2.885, "c": 22.344}, "sites": [["Zn", "2a", 0, 0, 0], ["Zn", "2b", "1/3", "2/3", 0.0971], ["Zn", "2b", "1/3", "2/3", 0.803], ["Ga", "2a", 0, 0, 0.1995], ["Al", "2b", "1/3", "2/3", 0.4014]]}}, "values": {"formation_energy_eV_per_atom": 0.061, "energy_above_hull_meV_per_atom": 61, "cohesive_energy_eV_per_atom": 2.11, "band_gap_eV": 0.0, "states_at_fermi_level_per_eV_per_atom": 0.29, "unenhanced_sommerfeld_coefficient_mJ_per_K2_per_mol_of_atoms": 0.67, "density_g_per_cm3": 6.35, "volume_Å3_per_atom": 15.31, "magnetic_order": "none", "dimensions_of_bonding": 3, "is_polar": true, "nearest_neighbours_Å": {"Zn–Zn": 2.68, "Zn–Al": 2.74, "Zn–Ga": 2.79}, "neighbours": {"Zn1": "9 Zn (3 at 2.68 and 6 at 2.82 Å) and 3 Al at 2.75 Å [cuboctahedron]", "Zn2": "9 Zn (3 at 2.68 and 6 at 2.82 Å) and 3 Ga at 2.79 Å [anticuboctahedron]", "Zn3": "3 Al at 2.74 Å, 3 Ga at 2.80 Å and 6 Zn at 2.82 Å [cuboctahedron]", "Ga": "6 Zn (3 at 2.79 and 3 at 2.80 Å) and 6 Ga at 2.82 Å [cuboctahedron]", "Al": "6 Zn (3 at 2.74 and 3 at 2.75 Å) and 6 Al at 2.82 Å [cuboctahedron]"}, "lowest_mixture_of_other_formulas": [{"formula": "Zn", "share_of_atoms": 0.6}, {"formula": "Al", "share_of_atoms": 0.2}, {"formula": "Ga", "share_of_atoms": 0.2}], "energy_above_that_mixture_meV_per_atom": 61}, "notes_on_the_results": {"notes": ["The relaxed crystal is itself among the listed phases, one from Alexandria.", "No lower state came from starting with parallel spins."]}, "run_times": {"relaxation_and_ground_state": ["The learned potential PET-MAD, first guess at the structure, which DFT may not use (10 atoms): 11 s on 4 vCPUs (AMD EPYC).", "r²SCAN single point, 5 runs (10 atoms): from 9 s (338 k-points, light settings) to 20 s (972 k-points) on 4 vCPUs (AMD EPYC), summing to 80 s.", "r²SCAN relaxation (10 atoms, 338 k-points, 13 steps): 46 s on 4 vCPUs (AMD EPYC).", "r²SCAN relaxation (10 atoms, 972 k-points, 9 steps): 19 s on 16 vCPUs (AMD EPYC).", "r²SCAN single point with band energies (10 atoms, 392 k-points, bands at 136 k-points): 17 s on 16 vCPUs (AMD EPYC).", "Together these used 19 vCPU-minutes."]}}